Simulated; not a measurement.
{"formula": "Sc2ZnAl9", "space_group": "P4/mmm", "property": "optical response and colour of a metal", "method": {"name": "r²SCAN", "program": "dft", "known_error": "In our tests on 21 metals, its reflectance near 633 nm missed the measured one by 4 percentage points in the median, but by 19 to 28 in copper, TiN and AuAl₂, and in an earlier test by 38 in VN."}, "notes": ["The spectrum is that of independent particles, without local fields or spin–orbit coupling. The free electrons' damping isn't calculated, but taken as 0.1 eV. The transitions between bands are smeared by 0.1 eV, and their lifetimes, which would smooth peaks and dips, are left out.", "A reflectance is a flat surface's at normal incidence, and the colour is that of its mirror reflection in daylight. They and ε are means over polarisations. The film is free-standing and has that mean ε, and the sunlight is AM1.5G. The sphere is far smaller than the wavelength, and a value for a range is a mean over photon energy.", "The lowest plasmon is taken as the first energy at which ε₁ rises through zero with an ε₂ under 2, or under 5 if that zero is sharp. The strongest peak of energy loss can lie far higher. Over 8 eV ε₁ often grazes zero, so the plasmon can be many eV wide, and another zero could have counted. Its energy hasn't been tested against measurement."], "values": {"unscreened_plasma_energy_of_free_electrons_eV": 5.41, "least_unscreened_plasma_energy_over_polarisations_eV": 4.17, "polarisation_of_plasmon_and_onset": "across c", "lowest_plasmon_eV": 15.5, "interband_onset_eV": null, "reflectance_percent": {"450 nm": 69, "550 nm": 71, "633 nm": 72, "650 nm": 71}, "permittivity_at_633_nm": {"ε1": -17, "ε2": 39}, "interband_ε2": {"0.5 eV": 116, "0.75 eV": 71, "1 eV": 46, "1.25 eV": 39, "1.5 eV": 45, "2 eV": 36, "3 eV": 19, "5 eV": 6.1}, "plasmonic_quality_−ε1/ε2_at_633_nm": 0.45, "colour_CIELAB": {"L*": 87, "a*": 0, "b*": 1, "C*": 1}, "sunlight_absorbed_by_an_opaque_piece_percent": 29, "daylight_through_a_10_nm_film_percent": 11, "width_of_hyperbolic_range_eV": 0.0, "absorption_of_a_small_sphere_in_water_um2_per_um3": {"400 to 700 nm": 8.8, "700 to 1350 nm": 3.2}, "mean_interband_ε2_from_800_to_2500_nm": 58}, "structure": {"cell": {"a": 4.044, "c": 12.294}, "sites": [["Sc", "2g", 0, 0, 0.3339], ["Zn", "1a", 0, 0, 0], ["Al", "1c", 0.5, 0.5, 0], ["Al", "2e", 0, 0.5, 0.5], ["Al", "2h", 0.5, 0.5, 0.3314], ["Al", "4i", 0, 0.5, 0.1615]], "relaxed_in": "r²SCAN", "starting_structure": "a calculated one from the Alexandria database"}, "ground_state": {"method": "r²SCAN", "program": "dft", "energy_above_hull_meV_per_atom": 54, "magnetic_order": "none"}, "notes_on_the_results": {"notes": ["The free electrons' plasma energy is 5.41 eV (5.9 across c and 4.2 along c). The plasmon is given for light polarised across c, where the crystal conducts best. With the transitions between bands, the lowest plasmon lies at 15.50 eV, where that polarisation's ε₁ rises through zero and ε₂, with the free electrons' part, is 0.11.", "For light polarised across c, the ε₂ of the transitions between bands is already over 1 at 0.3 eV, the lowest energy that is looked at, so no onset is given. A clear window, in which it stays under 1 just above the plasmon, is looked for only where the plasmon lies under 5 eV.", "At 633 nm, depending on the polarisation, it reflects 69% across c and 77% along c, a contrast of 8 points.", "The absorption of a small sphere of it in water has no strong, clear peak between 0.5 and 5 eV, but rises to 51 μm² per μm³ by 5 eV. The sphere's plasmon needs ε₁ near −3.5 and a small ε₂.", "From 1.30 eV to 1.53 eV, ε₁ is negative for one polarisation and positive for another. But to count as hyperbolic it has to be larger in size than ε₂ in both, and no such range is 0.05 eV wide. Within that stretch it comes nearest at 1.40 eV, where ε is −6.5 + 39i across c and 3.7 + 52i along c."]}, "run_times": {"this_property": ["r²SCAN single point with independent-particle optics (12 atoms, 288 k-points, 105 bands, k·p interpolation between the k-points): 89 s on 4 vCPUs (AMD EPYC)."]}}